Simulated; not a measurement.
{"formula": "HfCuGe", "space_group": "I4/mmm", "property": "pair of antisites", "of": {"defect": "Cu and Ge on each other's sites", "charge": 0}, "method": {"name": "r²SCAN supercell, relaxed in a fixed cell", "program": "dft", "known_error": "It wasn't checked against measurement; in our tests larger cells changed it by up to 0.52 eV, and may change it by more where the two atoms aren't neighbours or leave their sites."}, "notes": ["Two nearby atoms of unlike elements, from among Cu, Ge and Hf, were exchanged in a supercell of 54 atoms that repeats every 10.4 Å, and all atoms were relaxed in the fixed cell.", "The values leave out spin–orbit coupling."], "structure": {"cell": {"a": 3.766, "c": 13.452}, "sites": [["Hf", "4e", 0, 0, 0.1692], ["Cu", "4c", 0, 0.5, 0], ["Ge", "4e", 0, 0, 0.3728]], "relaxed_in": "r²SCAN", "starting_structure": "a calculated one from the Materials Project"}, "values": {"energy_to_exchange_two_nearby_atoms_eV": 1.77}, "ground_state": {"method": "r²SCAN", "program": "dft", "energy_above_hull_meV_per_atom": 0, "magnetic_order": "none"}, "notes_on_the_results": {"notes": ["The cheapest pair that stays exchanged is Cu–Ge (2.54 Å), whose exchange takes 1.77 eV.", "The mean distance to the atoms that were nearest to each site goes from 2.60 to 2.67 Å with Ge on Cu's site (5 Cu and 3 Ge, which end at 2.45 to 2.77 Å) and from 2.64 to 2.62 Å with Cu on Ge's site (5 Hf, 1 Ge and 3 Cu, which end at 2.45 to 2.73 Å).", "The final run's finer k-points raised the swap's energy by 0.18 eV, which is included. A learned potential (PET-OMat) gave DFT its first guess, and found no other low minimum by pushing the atoms around this pair, leaving aside any in which it goes back. Ge–Hf (2.74 Å) doesn't count, since on relaxing one of the two atoms goes back to its own site. Further pairs were relaxed only with that potential, which puts Cu–Hf (2.95 Å) and Ge–Hf (2.72 Å) higher, though it can misrank them."]}, "run_times": {"this_property": ["The learned potential PET-OMat, relaxations of a supercell with an antisite pair (54 atoms, 4 defect positions): 44 s on 16 vCPUs (AMD EPYC).", "r²SCAN relaxation in a fixed cell, 3 runs (54 atoms, 16 k-points): from 34 s (4 steps) to 73 s (15 steps) on 16 vCPUs (AMD EPYC), summing to 2.6 min.", "r²SCAN single point, 5 runs (54 atoms): from 39 s (16 k-points, spin-polarised) to 4.5 min (192 k-points) on 16 vCPUs (AMD EPYC), summing to 8.7 min.", "r²SCAN single point, 2 runs (6 atoms): 7 s (144 k-points) and 20 s (1,728 k-points) on 4 vCPUs.", "Together these used 3.2 vCPU-hours.", "Its runs, timed or not, include those on the perfect crystal."]}}